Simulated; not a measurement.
{"step": "SiCl2CH3* → CH3* + SiCl2*", "face": "hexagonal MoSi₂(10-11)", "about": "Part of a network of reactions for the thermal atomic layer deposition of MoSi2 on itself. The slab was cut from the crystal at rev-vdW-DF2's lattice (a = 4.612, c = 6.600 Å), and is 6.8 Å thick, with its lowest 45% of atoms held and Si outermost. In rev-vdW-DF2 it had the lowest surface energy, by only 0.7%, of 24 endings of 6 low-index faces that aren't polar, each in its smallest cell, at chemical potentials midway between those of the film's equilibria with its two neighbouring solids. In rev-vdW-DF2's tests of this slab with Cl, CO and an adatom, a finer k-mesh than the energies' moved an energy of adsorption by up to 0.02 eV (1.5%), a wider cell (where the site was the same) by 0.02 eV (1.3%), and more held layers by 0.03 eV (2.0%), where the percentages are of those energies' mean size. The solid MoSi2 of a cycle's reactions is the usual form, against which this one's static energy is +0.028 eV an atom in rev-vdW-DF2. The film is taken to be this form of the crystal, though it may grow in another, or be amorphous.", "method": "Plane-wave PAW DFT in our DFT code. rev-vdW-DF2 made the structures and vibrations, from starts that learned potentials proposed, and r²SCAN+rVV10, optB88-vdW and RPBE are single points on those structures. optB88-vdW is close kin to rev-vdW-DF2, so their agreement shows little, and RPBE has no dispersion, so it binds large fragments too weakly. A star marks what is adsorbed. Each fragment is alone in its cell on a clean face, where a film that grows is crowded and rough. Energies are electronic, with no zero-point energy unless they say so. The slab is Mo18Si42, with its lowest 27 atoms held, in a cell of 1.07 nm² by 22.5 Å, with a dipole correction. Its k-mesh is 2×2 shifted for structures and 3×3 for energies, which are extrapolated from a Gaussian smearing of 0.2 eV. Each energy had a search for lower electronic states. rev-vdW-DF2's also tested for a magnet, and the other methods have spin only where it found one. Wavenumbers are with the slab held still, so by the reduced mass the stretch of a bond to one of its atoms is too low, by up to about half where that atom is much the lighter. Reactants and products are each at their lowest found, and apart, from runs that aren't among those timed here. Atoms count as bonded within 1.22 times the sum of their covalent radii plus 0.1 Å, and hollows of different stacking aren't told apart.", "search": "The learned potential PET-MAD began 18 scans and 40 guesses with the bonds half made, and refined the lowest, which it also tried at 24 other places. Another learned potential climbed from 32 copies of the lowest tops. DFT tried 1 of the lowest paths, and a lower one may exist. Moves between sites and conformers are taken to be faster than the step. One calculator jumped between all these structures, which is the likely cause of any warning on its trajectory's energy.", "known_errors": ["Against 15 barriers of small molecules on Ru, Rh, Ir and NiAl, derived from measurements (three are those of functionals that match molecular beams, one of them RPBE), the mean absolute error was 0.41 eV (46% of the mean size) in rev-vdW-DF2, 0.50 (55%) in r²SCAN+rVV10, 0.35 (39%) in optB88-vdW and 0.16 (18%) in RPBE. On average rev-vdW-DF2 put the 7 from the gas 0.56 eV (77%) too low, the 5 splittings on the surface 0.29 eV (31%) too low and the 3 recombinations 0.28 eV (22%) too high. In rev-vdW-DF2, 29 differences between them of over 0.2 eV (0.87 on average) were 58% off, and 86% had the right sign. So rev-vdW-DF2 missed our pass mark (0.2 eV and 25%, with differences under 50% off and 85% right in sign). RPBE met it. Trends between faces are barely tested. No measured case had a halogen, a precursor or a large ligand, or was on Mo or a silicide.", "A random 162 steps were searched again on PET-MAD alone, about three times as hard and from another seed. In rev-vdW-DF2 its top was over 0.1 eV lower (about 14% of a typical barrier) in 24, and that much higher in 11. Only 10 of the lower ones were converged saddles that lead to the products, and those were at most 0.5 eV lower.", "As a test of the program alone, VASP made r²SCAN+rVV10 single points on the same structures for 1099 steps of smaller fragments without spin. Its barriers differed from our DFT code's by a mean 0.004 eV (0.6% of their mean size), and by at most 0.03."], "outcome": "The top is a saddle that was converged on DFT's forces, with a negative curvature along its mode. DFT relaxations from its two sides gave the structures before and after it. Those could stop at 0.05 eV/Å, so either may be a shelf and no true minimum.", "top_above_the_reactants_eV": {"rev-vdW-DF2": 0.6, "r²SCAN+rVV10": 0.65, "optB88-vdW": 0.73, "RPBE": 0.97, "range": "0.37 eV, 50% of their mean size (0.13 eV without RPBE)"}, "reaction_energy_eV": {"rev-vdW-DF2": -0.42, "r²SCAN+rVV10": -0.45, "optB88-vdW": -0.35, "RPBE": -0.18, "range": "0.27 eV, 77% of their mean size (0.10 eV without RPBE)", "signs": "agree"}, "rates": {"about": "By transition-state theory, at kT/h over the highest in free energy of the top and the two sides, with no tunnelling, diffusion or count of equivalent paths. Where two fragments meet, a constant is per site, and is to be multiplied by both coverages. The adsorbate's atoms vibrate harmonically on a rigid slab, with imaginary modes and those under 50 cm⁻¹ raised to that, which understates the entropy of what is loosely bound.", "°C": [200, 300, 400], "forward": {"rev-vdW-DF2_zero_point_change_to_the_top_eV": -0.05, "rev-vdW-DF2_prefactor_over_the_top_at_300_°C_per_s": "1.2e+12", "log10_rate_constant_per_s": {"rev-vdW-DF2": [6.2, 7.2, 8.0], "r²SCAN+rVV10": [5.6, 6.8, 7.6], "optB88-vdW": [4.8, 6.1, 7.0], "RPBE": [2.2, 3.9, 5.2], "range": [4.0, 3.3, 2.8], "range_without_RPBE": [1.4, 1.1, 1.0]}}, "backward": {"rev-vdW-DF2_zero_point_change_to_the_top_eV": -0.03, "rev-vdW-DF2_prefactor_over_the_top_at_300_°C_per_s": "1.7e+12", "log10_rate_constant_per_s": {"rev-vdW-DF2": [1.7, 3.5, 4.8], "r²SCAN+rVV10": [0.7, 2.8, 4.2], "optB88-vdW": [1.0, 3.0, 4.4], "RPBE": [0.3, 2.4, 3.8], "range": [1.4, 1.1, 1.0], "range_without_RPBE": [1.0, 0.7, 0.6]}}}, "in_rev-vdW-DF2": {"apart": {"SiCl2CH3*": "Si to 1 Si", "CH3*": "C to 1 Si", "SiCl2*": "Si to 1 Mo and 1 Si"}, "along_the_path": {"before": {"eV_against_the_top_on_the_structures_mesh": -0.49, "parting_C1–Si5_Å": 1.9, "bonded": "Si to 1 Mo"}, "top": {"eV_against_the_top_on_the_structures_mesh": 0.0, "parting_C1–Si5_Å": 2.16, "bonded": "C to 1 Si; Si to 1 Mo and 1 Si"}, "after": {"eV_against_the_top_on_the_structures_mesh": -0.99, "parting_C1–Si5_Å": 3.52, "bonded": "C to 1 Si; Si to 1 Mo and 1 Si"}}, "at_the_top": {"bonds_to_the_slab_Å": {"C1–Si(s)": [2.22], "Si5–Mo(s)": [2.48], "Si5–Si(s)": [2.59]}, "own_bonds_Å": {"C1–H2": 1.1, "C1–H3": 1.11, "C1–H4": 1.1, "C1–Si5": 2.16, "Si5–Cl6": 2.11, "Si5–Cl7": 2.12}, "bader_charge_e": -0.45, "bader_charges_e": {"C1": -0.76, "H2": 0.06, "H3": 0.09, "H4": 0.05, "Si5": 1.59, "Cl6": -0.73, "Cl7": -0.74}, "work_function_eV": {"clean": 5.07, "with_it": 5.09}, "d_band_centre_of_the_bonded_atoms_when_clean_eV": -0.1, "largest_move_of_a_slab_atom_Å": 0.12, "wavenumbers_cm-1": "224i 53 65 79 128 137 181 212 262 287 360 445 483 612 721 1205 1346 1367 2885 2942 3027", "structure_Å": "C1 0.00 0.00 1.67; H2 0.81 -0.75 1.73; H3 -0.45 -0.06 2.68; H4 0.40 1.02 1.56; Si5 -2.09 -0.26 1.22; Cl6 -2.86 0.94 2.78; Cl7 -2.17 -2.17 2.14; Si(s) -0.17 -0.45 -0.50; Mo(s) -2.63 0.24 -1.15"}}, "run_times": ["a search for a fragment's poses with the learned potential PET-MAD (67 atoms): 748 s on 16 vCPUs (Intel Xeon).", "a search for a step's saddles with the learned potential PET-MAD (67 atoms): 464 s on 16 vCPUs (Intel Xeon).", "rev-vdW-DF2 search for a saddle and its ends in our DFT code, with the learned potential PET-MAD choosing the steps (67 atoms): 161 s on 16 vCPUs (AMD EPYC).", "rev-vdW-DF2 relaxation of a slab in our DFT code (60 atoms): 35 s on 16 vCPUs (Intel Xeon).", "rev-vdW-DF2 single point on a slab in our DFT code, with a search for lower electronic states, 3 runs (60 to 67 atoms): 17 to 289 s each on 16 vCPUs (AMD EPYC, Intel Xeon).", "r²SCAN+rVV10 single point on a slab in our DFT code, with a search for lower electronic states, 2 runs (60 to 67 atoms): 61 to 83 s each on 16 vCPUs (AMD EPYC).", "optB88-vdW single point on a slab in our DFT code, with a search for lower electronic states, 2 runs (60 to 67 atoms): 75 to 101 s each on 16 vCPUs (Intel Xeon).", "RPBE single point on a slab in our DFT code, with a search for lower electronic states, 2 runs (60 to 67 atoms): 18 to 34 s each on 16 vCPUs (AMD EPYC, Intel Xeon).", "searches for saddles and their ends with a learned potential, and not DFT (67 atoms): 8 s on one shared H100.", "rev-vdW-DF2 force constants of an adsorbate by finite differences in our DFT code, 2 runs (67 atoms): 221 to 282 s each on 16 vCPUs (AMD EPYC, Intel Xeon)."]}